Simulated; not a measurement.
{"material": "Pt₂Al₃", "family": "compounds of solder joints and wire bonds", "design": {"compound": "Pt2Al3", "pad": "Pt", "solder": "Al"}, "formula": "Pt2Al3", "started_from": "a structure of the plain compound from a list of calculated crystals, which a learned potential may have relaxed", "space_group_of_that_start": "P-3m1", "method": "r²SCAN, at 0 K, with the cell and atoms relaxed and without spin–orbit coupling", "check_against_measurements": {"summary": "For plain compounds the change of volume passed its check against diffraction, where differences between two missed by 1.6 percentage points (root mean square, 106 crystals), or 2.1 for those of Fe and Co (19). Differences in the heat missed calorimetry's by 11 kJ for each mole of atoms on 44 crystals, and by 9 on 8 of Fe and Co. Young's modulus was compared with measurements on 15, one of them calculated in another structure, while Fe₃Al, tried later, gave no value. The energy above rivals is unchecked.", "properties": {"change of volume": {"bar": "met", "least_change_taken_as_resolved": "2.2 percentage points"}, "heat of reaction": {"bar": "missed, with an error in a change of 11 kJ for each mole of atoms, against a bar of 8 and 27 for predicting no change", "least_change_taken_as_resolved": "11.1 kJ/mol of atoms"}, "Young's modulus": {"bar": "missed, with an error in a ratio of a factor of 1.33, against a bar of 1.22 and 1.58 for predicting no change", "least_change_taken_as_resolved": "34%"}}}, "warnings": "The compound is in the lowest of the ordered structures that were tried, which isn't always the one that is known, and it may form only when hot or under pressure. Most measured compounds of Cu, Ni, Fe and Co give out more heat than is calculated, so a positive heat needn't mean that one doesn't form. The rivals are the elements and a list of binary compounds, calculated in the same way, with no solid solutions or ternary compounds. Phonons aren't tested.", "volume_change_on_forming_from_the_solid_elements_percent": 1.74, "heat_of_formation_kJ_per_mole_of_atoms": -104.5, "energy_above_its_rivals_kJ_per_mole_of_atoms": -5.74, "rivals_lowest_mixture_by_shares_of_the_atoms": {"PtAl": 0.4, "PtAl2": 0.6}, "largest_move_of_an_atom_on_relaxing_angstrom": 0.01, "largest_strain_of_the_cells_shape_percent": 0.1, "passes_the_test_of_stability": true, "test_of_stability": "On relaxing, no atom moves by over 0.6 Å and the cell's shape strains by at most 12%. The crystal also lies at most 5 kJ for each mole of atoms above its rivals, or, if the compound without additives already lies above its own rivals, at most 5 kJ more than that.", "volume_cubic_angstrom_per_atom": 15.937, "density_g_per_cm3": 9.817, "structure_before_relaxing": {"cell_angstrom": [[4.238, 0.0, 0.0], [-2.119, 3.6702, 0.0], [0.0, 0.0, 5.2348]], "symbols": ["Al", "Al", "Al", "Pt", "Pt"], "fractional_positions": [[0.0, 0.0, 0.0], [0.33333, 0.66667, 0.6469], [0.66667, 0.33333, 0.3531], [0.33333, 0.66667, 0.1673], [0.66667, 0.33333, 0.8327]]}, "structure_after_relaxing": {"cell_angstrom": [[4.2102, 0.0, -0.0], [-2.1051, 3.6462, -0.0], [0.0, 0.0, 5.1909]], "symbols": ["Al", "Al", "Al", "Pt", "Pt"], "fractional_positions": [[0.0, 0.0, 0.0], [0.33333, 0.66667, 0.64715], [0.66667, 0.33333, 0.35285], [0.33333, 0.66667, 0.16626], [0.66667, 0.33333, 0.83374]]}, "hill_moduli_GPa": {"young": 221.2, "bulk": 168.7, "shear": 86.3}, "elastic_constants_in_the_relaxed_structures_axes_GPa": [[272.5, 116.6, 105.5, -9.5, -0.0, 0.0], [116.6, 272.5, 105.5, 9.5, -0.0, 0.0], [105.5, 105.5, 320.9, -0.0, -0.0, -0.0], [-9.5, 9.5, -0.0, 89.4, 0.0, 0.0], [-0.0, -0.0, -0.0, 0.0, 89.4, -9.5], [0.0, 0.0, -0.0, 0.0, -9.5, 77.9]], "elasticity": "Voigt order xx, yy, zz, yz, xz, xy, with engineering shears, from stresses under strains of about 1% with the atoms relaxed. The moduli are Hill's means for random grains.", "run_times": ["r²SCAN relaxation of the cell, 2 runs (5 atoms): 23 to 81 s each on 4 vCPUs (AMD EPYC, Intel Xeon).", "r²SCAN relaxation in a strained cell, 4 runs (5 atoms): 62 to 274 s each on 16 vCPUs (AMD EPYC, Intel Xeon).", "r²SCAN relaxation in a strained cell, 2 runs (5 atoms): 178 to 209 s each on 4 vCPUs (Intel Xeon).", "r²SCAN bands in the DFT code (5 atoms): 9 s on 16 vCPUs (Intel Xeon)."]}